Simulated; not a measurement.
{"formula": "KNaCeSe3", "space_group": "P2_1/m", "property": "band gap", "method": {"name": "HSE06, without phonons or spin–orbit coupling, but for the values that name the coupling", "program": "dft", "known_error": "In our three tests on gaps that end in an empty f level, HSE06 without spin–orbit coupling lay 0 to 1.1 eV above the measured optical gap."}, "notes": ["The change that spin–orbit coupling makes to the gap is from HSE06 made self-consistent with it.", "Coordinates of k are in the reciprocal axes of the conventional cell.", "The remaining notes are on the crystal's structure and ground state.", "r²SCAN leaves the 4f electron of trivalent Ce at the Fermi level, which can make an insulator a metal. A partly filled 4f shell has several states in r²SCAN, and a calculation can end in one that is up to 0.1 eV per atom above the lowest."], "caution": "The crystal's structure or ground state is in some doubt; see the notes after the results.", "values": {"band_gap_eV": 1.72, "gap_type": "indirect", "valence_top_at": "Γ", "conduction_bottom_at": "zone-boundary point k = (0, 0.5, 0.5)", "least_direct_gap_eV": 1.86, "least_direct_gap_at": "Γ", "band_gap_with_spin_orbit_eV": 1.58, "valence_top_with_spin_orbit_at": "zone-boundary point k = (0.5, 0, −0.5)", "least_direct_gap_with_spin_orbit_eV": 1.67}, "structure": {"cell": {"a": 7.829, "b": 4.294, "c": 10.137, "beta": 92.43}, "sites": [["K", "2e", 0.0794, 0.25, 0.1648], ["Na", "2e", 0.7649, 0.25, 0.506], ["Ce", "2e", 0.4135, 0.25, 0.8134], ["Se", "2e", 0.1159, 0.25, 0.6665], ["Se", "2e", 0.4376, 0.25, 0.3268], ["Se", "2e", 0.7016, 0.25, 0.0132]], "relaxed_in": "r²SCAN+rVV10", "starting_structure": "a calculated one from the Alexandria database"}, "ground_state": {"method": "r²SCAN+rVV10", "program": "dft", "energy_above_hull_meV_per_atom": 45, "band_gap_eV": 0.94, "magnetic_order": "none"}, "notes_on_the_results": {"notes": ["The remaining notes are on the crystal's structure and ground state.", "Its Ce comes out tetravalent, with no moment, which is doubtful in a compound without N, O, F or Cl: in our tests Ce was trivalent in all 30 such compounds that had a gap and a measured structure, though most of their formulas ask for that. So the real crystal, if it exists, may have moments on Ce, and then a narrower gap or none, whatever the method's usual error."]}, "run_times": {"this_property": ["HSE06 single point with band energies (12 atoms, 70 k-points, bands at 6 k-points): 2.2 min on 32 vCPUs (AMD EPYC).", "HSE06 single point with band energies (12 atoms, 18 k-points, bands at 6 k-points): 2.5 min on 16 vCPUs (Intel Xeon).", "r²SCAN+SOC single point with band energies (12 atoms, 36 k-points, with a search for the band edges over many further k-points): 23 s on 16 vCPUs (Intel Xeon).", "HSE06+SOC single point with band energies (12 atoms, 18 k-points, bands at 2 k-points): 6.3 min on 32 vCPUs (Intel Xeon).", "r²SCAN single point, 2 runs (12 atoms): 16 s (30 k-points) and 38 s (120 k-points) on 4 vCPUs (Intel Xeon).", "r²SCAN single point with band energies, 2 runs (12 atoms, 72 k-points): 18 s (bands at 31 k-points) and 67 s (bands at 118 k-points) on 16 vCPUs (Intel Xeon).", "Together these used 5.8 vCPU-hours."]}}